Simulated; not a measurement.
{"formula": "Ba3Y4O9", "space_group": "R32", "property": "band gap", "method": {"name": "HSE06, without phonons or spin–orbit coupling, but for the values that name the coupling", "program": "dft"}, "values": {"band_gap_eV": 4.79, "gap_type": "direct", "valence_top_at": "Γ", "conduction_bottom_at": "Γ", "least_direct_gap_eV": 4.79, "band_gap_with_spin_orbit_eV": 4.79}, "measured": ["Measured on Ba3Y4O9 (R3): band gap 5.59 eV (powder, diffuse reflectance)."], "structure": {"cell": {"a": 6.096, "c": 25.438}, "sites": [["Ba", "3a", 0, 0, 0], ["Ba", "6c", 0, 0, 0.4169], ["Y", "6c", 0, 0, 0.1565], ["Y", "6c", 0, 0, 0.2819], ["O", "9d", 0.4357, 0, 0], ["O", "18f", 0.0138, 0.5694, 0.4437]], "relaxed_in": "r²SCAN", "starting_structure": "a calculated one from the Materials Project"}, "ground_state": {"method": "r²SCAN", "program": "dft", "energy_above_hull_meV_per_atom": 24, "band_gap_eV": 3.88, "magnetic_order": "none"}, "notes_on_the_results": {"notes": ["Spin–orbit coupling doesn't change the gap in r²SCAN on this structure, and so is taken not to change HSE06's.", "The remaining notes are on the crystal's structure and ground state.", "The crystal's relaxation began in space group R3 with 16 atoms in the primitive cell, and ended within 0.03 Å of the higher symmetry of space group R32."], "on_the_method": {"known_error": "In our tests on crystals other than halides to which it gave 4 to 6 eV, HSE06 missed 14 measured band gaps by 0.4 eV on average, nearly always too narrow, and 28 edges of absorption by as much, either way."}}, "run_times": {"this_property": ["HSE06 single point with band energies (16 atoms, 25 k-points, bands at 4 k-points): 1.7 min on 16 vCPUs (AMD EPYC).", "r²SCAN+SOC single point with band energies (16 atoms, 32 k-points, with a search for the band edges): 3.0 min on 16 vCPUs (AMD EPYC).", "Together these used 76 vCPU-minutes.", "Of these, the runs added for a study of the band edges with spin–orbit coupling used 49 vCPU-minutes."]}}